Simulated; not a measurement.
{"formula": "LiZnPO4", "space_group": "Pna2_1", "property": "shifts of the vibrations at Γ with pressure", "method": {"name": "harmonic modes at Γ, from force constants by perturbation theory in r²SCAN, in cells with 2% less and more volume, with the shape and atoms relaxed", "program": "The DFT code, with our own scripts for the modes and their slopes", "known_error": "In our tests on 14 insulators without moments, half of 62 measured slopes, all under 10 cm⁻¹ per GPa, were met within 0.4, and nine in ten within 1.1."}, "notes": ["A Grüneisen parameter is −d ln ν/d ln V, and a slope is that times the frequency over the bulk modulus, both at zero pressure and 0 K.", "In our tests, two codes' Grüneisen parameters differed by up to 0.15 for lines above 170 cm⁻¹, and mostly by up to 0.4 for those from 90 to 150, and none under 90 was compared. For a line near 90 cm⁻¹ that pressure softens fast, they were −5.9 and −4.4.", "Polar modes are taken at their transverse frequencies.", "The remaining notes are on the crystal's structure and ground state.", "The gap in r²SCAN is typically 20 to 30% too narrow, by our tests."], "values": {"highest_mode_slope_cm-1_per_GPa": 5.8, "highest_mode_gruneisen_parameter": 0.3, "least_gruneisen_parameter_of_modes_from_50_cm-1": -1.0, "modes": [{"frequency_cm-1": 73, "symmetry": "A1", "allowed_in": "Raman and infrared", "gruneisen_parameter": -0.3, "slope_cm-1_per_GPa": -0.4, "kinetic_energy_and_motion": "Zn 50%, O 34%"}, {"frequency_cm-1": 87, "symmetry": "B2", "allowed_in": "Raman and infrared", "gruneisen_parameter": -0.5, "slope_cm-1_per_GPa": -0.8, "kinetic_energy_and_motion": "Zn 59%, O 36%"}, {"frequency_cm-1": 91, "symmetry": "A2", "allowed_in": "Raman", "gruneisen_parameter": -1.0, "slope_cm-1_per_GPa": -1.6, "kinetic_energy_and_motion": "Zn 57%, O 27%"}, {"frequency_cm-1": 93, "symmetry": "B1", "allowed_in": "Raman and infrared", "gruneisen_parameter": -0.1, "slope_cm-1_per_GPa": -0.2, "kinetic_energy_and_motion": "Zn 47%, O 36%, P 16%"}, {"frequency_cm-1": 106, "symmetry": "A1", "allowed_in": "Raman and infrared", "gruneisen_parameter": -0.4, "slope_cm-1_per_GPa": -0.7, "kinetic_energy_and_motion": "Zn 48%, O 39%"}, {"frequency_cm-1": 115, "symmetry": "A2", "allowed_in": "Raman", "gruneisen_parameter": 0.2, "slope_cm-1_per_GPa": 0.3, "kinetic_energy_and_motion": "Zn 54%, O 32%"}, {"frequency_cm-1": 122, "symmetry": "B1", "allowed_in": "Raman and infrared", "gruneisen_parameter": 0.0, "slope_cm-1_per_GPa": -0.1, "kinetic_energy_and_motion": "Zn 55%, O 35%"}, {"frequency_cm-1": 126, "symmetry": "B2", "allowed_in": "Raman and infrared", "gruneisen_parameter": 0.5, "slope_cm-1_per_GPa": 1.1, "kinetic_energy_and_motion": "Zn 60%, O 25%"}, {"frequency_cm-1": 139, "symmetry": "B1", "allowed_in": "Raman and infrared", "gruneisen_parameter": 0.3, "slope_cm-1_per_GPa": 0.8, "kinetic_energy_and_motion": "O 76%"}, {"frequency_cm-1": 143, "symmetry": "A2", "allowed_in": "Raman", "gruneisen_parameter": 0.2, "slope_cm-1_per_GPa": 0.6, "kinetic_energy_and_motion": "Zn 57%, O 37%"}, {"frequency_cm-1": 148, "symmetry": "A2", "allowed_in": "Raman", "gruneisen_parameter": 0.6, "slope_cm-1_per_GPa": 1.4, "kinetic_energy_and_motion": "O 68%, Zn 18%"}, {"frequency_cm-1": 159, "symmetry": "A1", "allowed_in": "Raman and infrared", "gruneisen_parameter": 0.0, "slope_cm-1_per_GPa": 0.0, "kinetic_energy_and_motion": "O 74%, Zn 18%; turns PO₄ groups"}, {"frequency_cm-1": 166, "symmetry": "A2", "allowed_in": "Raman", "gruneisen_parameter": -0.1, "slope_cm-1_per_GPa": -0.2, "kinetic_energy_and_motion": "O 77%, Zn 17%; turns PO₄ groups"}, {"frequency_cm-1": 166, "symmetry": "B2", "allowed_in": "Raman and infrared", "gruneisen_parameter": -0.1, "slope_cm-1_per_GPa": -0.3, "kinetic_energy_and_motion": "O 67%, Zn 20%"}, {"frequency_cm-1": 172, "symmetry": "A1", "allowed_in": "Raman and infrared", "gruneisen_parameter": 0.17, "slope_cm-1_per_GPa": 0.5, "kinetic_energy_and_motion": "O 67%, Zn 26%"}, {"frequency_cm-1": 173, "symmetry": "B2", "allowed_in": "Raman and infrared", "gruneisen_parameter": 0.33, "slope_cm-1_per_GPa": 1.0, "kinetic_energy_and_motion": "O 84%; turns PO₄ groups"}, {"frequency_cm-1": 184, "symmetry": "B1", "allowed_in": "Raman and infrared", "gruneisen_parameter": 0.55, "slope_cm-1_per_GPa": 1.7, "kinetic_energy_and_motion": "O 78%, Zn 19%; turns PO₄ groups"}, {"frequency_cm-1": 201, "symmetry": "A2", "allowed_in": "Raman", "gruneisen_parameter": 0.26, "slope_cm-1_per_GPa": 0.9, "kinetic_energy_and_motion": "O 53%, Zn 24%, P 15%"}, {"frequency_cm-1": 204, "symmetry": "B1", "allowed_in": "Raman and infrared", "gruneisen_parameter": -0.1, "slope_cm-1_per_GPa": -0.3, "kinetic_energy_and_motion": "Zn 61%, O 30%"}, {"frequency_cm-1": 205, "symmetry": "A1", "allowed_in": "Raman and infrared", "gruneisen_parameter": 0.64, "slope_cm-1_per_GPa": 2.2, "kinetic_energy_and_motion": "O 44%, Zn 39%"}, {"frequency_cm-1": 221, "symmetry": "B2", "allowed_in": "Raman and infrared", "gruneisen_parameter": 0.22, "slope_cm-1_per_GPa": 0.8, "kinetic_energy_and_motion": "O 46%, Zn 35%, P 17%; shifts PO₄ groups"}, {"frequency_cm-1": 267, "symmetry": "A1", "allowed_in": "Raman and infrared", "gruneisen_parameter": 0.59, "slope_cm-1_per_GPa": 2.7, "kinetic_energy_and_motion": "Zn 35%, O 33%, P 20%"}, {"frequency_cm-1": 267, "symmetry": "B1", "allowed_in": "Raman and infrared", "gruneisen_parameter": 0.78, "slope_cm-1_per_GPa": 3.5, "kinetic_energy_and_motion": "O 46%, Zn 29%"}, {"frequency_cm-1": 273, "symmetry": "A2", "allowed_in": "Raman", "gruneisen_parameter": 0.71, "slope_cm-1_per_GPa": 3.3, "kinetic_energy_and_motion": "O 49%, P 23%"}, {"frequency_cm-1": 276, "symmetry": "B2", "allowed_in": "Raman and infrared", "gruneisen_parameter": 0.8, "slope_cm-1_per_GPa": 3.8, "kinetic_energy_and_motion": "O 42%, P 26%, Zn 21%"}, {"frequency_cm-1": 302, "symmetry": "B2", "allowed_in": "Raman and infrared", "gruneisen_parameter": 0.72, "slope_cm-1_per_GPa": 3.7, "kinetic_energy_and_motion": "O 53%, Zn 26%"}, {"frequency_cm-1": 305, "symmetry": "A2", "allowed_in": "Raman", "gruneisen_parameter": 0.81, "slope_cm-1_per_GPa": 4.3, "kinetic_energy_and_motion": "O 45%, Zn 25%, Li 19%"}, {"frequency_cm-1": 322, "symmetry": "A1", "allowed_in": "Raman and infrared", "gruneisen_parameter": 1.04, "slope_cm-1_per_GPa": 5.7, "kinetic_energy_and_motion": "O 52%, Zn 30%"}, {"frequency_cm-1": 323, "symmetry": "B1", "allowed_in": "Raman and infrared", "gruneisen_parameter": 1.13, "slope_cm-1_per_GPa": 6.2, "kinetic_energy_and_motion": "O 72%, P 25%"}, {"frequency_cm-1": 355, "symmetry": "A2", "allowed_in": "Raman", "gruneisen_parameter": 0.29, "slope_cm-1_per_GPa": 1.7, "kinetic_energy_and_motion": "O 77%"}, {"frequency_cm-1": 357, "symmetry": "A1", "allowed_in": "Raman and infrared", "gruneisen_parameter": 0.54, "slope_cm-1_per_GPa": 3.3, "kinetic_energy_and_motion": "O 60%, Li 38%"}, {"frequency_cm-1": 368, "symmetry": "B2", "allowed_in": "Raman and infrared", "gruneisen_parameter": 0.75, "slope_cm-1_per_GPa": 4.7, "kinetic_energy_and_motion": "O 80%"}, {"frequency_cm-1": 368, "symmetry": "B1", "allowed_in": "Raman and infrared", "gruneisen_parameter": 0.69, "slope_cm-1_per_GPa": 4.3, "kinetic_energy_and_motion": "O 58%, Li 34%"}, {"frequency_cm-1": 375, "symmetry": "B2", "allowed_in": "Raman and infrared", "gruneisen_parameter": 0.62, "slope_cm-1_per_GPa": 4.0, "kinetic_energy_and_motion": "O 58%, Li 27%"}, {"frequency_cm-1": 379, "symmetry": "B1", "allowed_in": "Raman and infrared", "gruneisen_parameter": 1.14, "slope_cm-1_per_GPa": 7.4, "kinetic_energy_and_motion": "O 51%, Li 25%, Zn 21%"}, {"frequency_cm-1": 386, "symmetry": "A1", "allowed_in": "Raman and infrared", "gruneisen_parameter": 1.34, "slope_cm-1_per_GPa": 8.8, "kinetic_energy_and_motion": "Li 49%, O 48%"}, {"frequency_cm-1": 399, "symmetry": "A2", "allowed_in": "Raman", "gruneisen_parameter": 0.94, "slope_cm-1_per_GPa": 6.4, "kinetic_energy_and_motion": "O 69%, Li 19%"}, {"frequency_cm-1": 401, "symmetry": "B1", "allowed_in": "Raman and infrared", "gruneisen_parameter": 1.15, "slope_cm-1_per_GPa": 7.9, "kinetic_energy_and_motion": "O 51%, Li 46%"}, {"frequency_cm-1": 405, "symmetry": "A1", "allowed_in": "Raman and infrared", "gruneisen_parameter": 1.27, "slope_cm-1_per_GPa": 8.8, "kinetic_energy_and_motion": "O 75%, Li 20%; turns PO₄ groups"}, {"frequency_cm-1": 408, "symmetry": "B2", "allowed_in": "Raman and infrared", "gruneisen_parameter": 1.83, "slope_cm-1_per_GPa": 12.7, "kinetic_energy_and_motion": "Li 78%, O 20%"}, {"frequency_cm-1": 409, "symmetry": "A2", "allowed_in": "Raman", "gruneisen_parameter": 2.19, "slope_cm-1_per_GPa": 15.3, "kinetic_energy_and_motion": "Li 57%, O 36%"}, {"frequency_cm-1": 428, "symmetry": "A1", "allowed_in": "Raman and infrared", "gruneisen_parameter": 1.41, "slope_cm-1_per_GPa": 10.3, "kinetic_energy_and_motion": "Li 58%, O 40%"}, {"frequency_cm-1": 430, "symmetry": "B2", "allowed_in": "Raman and infrared", "gruneisen_parameter": 1.62, "slope_cm-1_per_GPa": 12.0, "kinetic_energy_and_motion": "Li 61%, O 36%"}, {"frequency_cm-1": 432, "symmetry": "B1", "allowed_in": "Raman and infrared", "gruneisen_parameter": 1.89, "slope_cm-1_per_GPa": 14.0, "kinetic_energy_and_motion": "Li 72%, O 23%"}, {"frequency_cm-1": 433, "symmetry": "A2", "allowed_in": "Raman", "gruneisen_parameter": 1.61, "slope_cm-1_per_GPa": 11.9, "kinetic_energy_and_motion": "Li 60%, O 37%"}, {"frequency_cm-1": 437, "symmetry": "A1", "allowed_in": "Raman and infrared", "gruneisen_parameter": 2.72, "slope_cm-1_per_GPa": 20.4, "kinetic_energy_and_motion": "Li 83%"}, {"frequency_cm-1": 449, "symmetry": "B2", "allowed_in": "Raman and infrared", "gruneisen_parameter": 2.41, "slope_cm-1_per_GPa": 18.6, "kinetic_energy_and_motion": "Li 71%, O 27%"}, {"frequency_cm-1": 450, "symmetry": "A2", "allowed_in": "Raman", "gruneisen_parameter": 1.99, "slope_cm-1_per_GPa": 15.3, "kinetic_energy_and_motion": "Li 81%"}, {"frequency_cm-1": 461, "symmetry": "B1", "allowed_in": "Raman and infrared", "gruneisen_parameter": 2.18, "slope_cm-1_per_GPa": 17.2, "kinetic_energy_and_motion": "Li 77%, O 21%"}, {"frequency_cm-1": 525, "symmetry": "B1", "allowed_in": "Raman and infrared", "gruneisen_parameter": 0.61, "slope_cm-1_per_GPa": 5.5, "kinetic_energy_and_motion": "O 73%, P 16%; bends PO₄ groups"}, {"frequency_cm-1": 531, "symmetry": "A1", "allowed_in": "Raman and infrared", "gruneisen_parameter": 0.96, "slope_cm-1_per_GPa": 8.7, "kinetic_energy_and_motion": "O 83%; bends PO₄ groups"}, {"frequency_cm-1": 531, "symmetry": "B2", "allowed_in": "Raman and infrared", "gruneisen_parameter": 0.76, "slope_cm-1_per_GPa": 6.9, "kinetic_energy_and_motion": "O 73%; bends PO₄ groups"}, {"frequency_cm-1": 543, "symmetry": "A2", "allowed_in": "Raman", "gruneisen_parameter": 0.84, "slope_cm-1_per_GPa": 7.8, "kinetic_energy_and_motion": "O 81%; bends PO₄ groups"}, {"frequency_cm-1": 557, "symmetry": "A1", "allowed_in": "Raman and infrared", "gruneisen_parameter": 0.29, "slope_cm-1_per_GPa": 2.8, "kinetic_energy_and_motion": "O 74%, P 21%; bends PO₄ groups"}, {"frequency_cm-1": 562, "symmetry": "B2", "allowed_in": "Raman and infrared", "gruneisen_parameter": 0.47, "slope_cm-1_per_GPa": 4.5, "kinetic_energy_and_motion": "O 82%; bends PO₄ groups"}, {"frequency_cm-1": 563, "symmetry": "B1", "allowed_in": "Raman and infrared", "gruneisen_parameter": 0.49, "slope_cm-1_per_GPa": 4.7, "kinetic_energy_and_motion": "O 78%; bends PO₄ groups"}, {"frequency_cm-1": 565, "symmetry": "A2", "allowed_in": "Raman", "gruneisen_parameter": 0.31, "slope_cm-1_per_GPa": 3.0, "kinetic_energy_and_motion": "O 77%, P 19%; bends PO₄ groups"}, {"frequency_cm-1": 605, "symmetry": "B1", "allowed_in": "Raman and infrared", "gruneisen_parameter": 0.25, "slope_cm-1_per_GPa": 2.6, "kinetic_energy_and_motion": "O 76%, P 23%; bends PO₄ groups"}, {"frequency_cm-1": 606, "symmetry": "B2", "allowed_in": "Raman and infrared", "gruneisen_parameter": 0.31, "slope_cm-1_per_GPa": 3.2, "kinetic_energy_and_motion": "O 79%, P 19%; bends PO₄ groups"}, {"frequency_cm-1": 610, "symmetry": "A1", "allowed_in": "Raman and infrared", "gruneisen_parameter": 0.28, "slope_cm-1_per_GPa": 2.9, "kinetic_energy_and_motion": "O 75%, P 22%; bends PO₄ groups"}, {"frequency_cm-1": 623, "symmetry": "A2", "allowed_in": "Raman", "gruneisen_parameter": 0.46, "slope_cm-1_per_GPa": 5.0, "kinetic_energy_and_motion": "O 77%, P 15%; bends PO₄ groups"}, {"frequency_cm-1": 626, "symmetry": "A1", "allowed_in": "Raman and infrared", "gruneisen_parameter": 0.46, "slope_cm-1_per_GPa": 4.9, "kinetic_energy_and_motion": "O 76%, P 19%; bends PO₄ groups"}, {"frequency_cm-1": 637, "symmetry": "A2", "allowed_in": "Raman", "gruneisen_parameter": 0.39, "slope_cm-1_per_GPa": 4.3, "kinetic_energy_and_motion": "O 76%, P 16%; bends PO₄ groups"}, {"frequency_cm-1": 649, "symmetry": "B1", "allowed_in": "Raman and infrared", "gruneisen_parameter": 0.57, "slope_cm-1_per_GPa": 6.4, "kinetic_energy_and_motion": "O 86%; bends PO₄ groups"}, {"frequency_cm-1": 650, "symmetry": "B2", "allowed_in": "Raman and infrared", "gruneisen_parameter": 0.5, "slope_cm-1_per_GPa": 5.6, "kinetic_energy_and_motion": "O 81%, P 16%; bends PO₄ groups"}, {"frequency_cm-1": 957, "symmetry": "B1", "allowed_in": "Raman and infrared", "gruneisen_parameter": 0.27, "slope_cm-1_per_GPa": 4.4, "kinetic_energy_and_motion": "O 99%; stretches P–O symmetrically"}, {"frequency_cm-1": 957, "symmetry": "B2", "allowed_in": "Raman and infrared", "gruneisen_parameter": 0.25, "slope_cm-1_per_GPa": 4.0, "kinetic_energy_and_motion": "O 99%; stretches P–O symmetrically"}, {"frequency_cm-1": 959, "symmetry": "A2", "allowed_in": "Raman", "gruneisen_parameter": 0.27, "slope_cm-1_per_GPa": 4.4, "kinetic_energy_and_motion": "O 98%; stretches P–O symmetrically"}, {"frequency_cm-1": 959, "symmetry": "A1", "allowed_in": "Raman and infrared", "gruneisen_parameter": 0.25, "slope_cm-1_per_GPa": 4.1, "kinetic_energy_and_motion": "O 100%; stretches P–O symmetrically"}, {"frequency_cm-1": 1005, "symmetry": "A1", "allowed_in": "Raman and infrared", "gruneisen_parameter": 0.22, "slope_cm-1_per_GPa": 3.7, "kinetic_energy_and_motion": "O 59%, P 41%; stretches P–O antisymmetrically"}, {"frequency_cm-1": 1012, "symmetry": "B2", "allowed_in": "Raman and infrared", "gruneisen_parameter": 0.3, "slope_cm-1_per_GPa": 5.1, "kinetic_energy_and_motion": "O 59%, P 41%; stretches P–O antisymmetrically"}, {"frequency_cm-1": 1021, "symmetry": "A1", "allowed_in": "Raman and infrared", "gruneisen_parameter": 0.23, "slope_cm-1_per_GPa": 4.0, "kinetic_energy_and_motion": "O 59%, P 41%; stretches P–O antisymmetrically"}, {"frequency_cm-1": 1025, "symmetry": "A2", "allowed_in": "Raman", "gruneisen_parameter": 0.22, "slope_cm-1_per_GPa": 3.8, "kinetic_energy_and_motion": "O 59%, P 41%; stretches P–O antisymmetrically"}, {"frequency_cm-1": 1027, "symmetry": "B2", "allowed_in": "Raman and infrared", "gruneisen_parameter": 0.25, "slope_cm-1_per_GPa": 4.3, "kinetic_energy_and_motion": "O 57%, P 43%; stretches P–O antisymmetrically"}, {"frequency_cm-1": 1028, "symmetry": "B1", "allowed_in": "Raman and infrared", "gruneisen_parameter": 0.23, "slope_cm-1_per_GPa": 4.0, "kinetic_energy_and_motion": "O 59%, P 41%; stretches P–O antisymmetrically"}, {"frequency_cm-1": 1035, "symmetry": "A1", "allowed_in": "Raman and infrared", "gruneisen_parameter": 0.38, "slope_cm-1_per_GPa": 6.7, "kinetic_energy_and_motion": "O 58%, P 42%; stretches P–O antisymmetrically"}, {"frequency_cm-1": 1045, "symmetry": "B1", "allowed_in": "Raman and infrared", "gruneisen_parameter": 0.36, "slope_cm-1_per_GPa": 6.5, "kinetic_energy_and_motion": "O 57%, P 43%; stretches P–O antisymmetrically"}, {"frequency_cm-1": 1045, "symmetry": "A2", "allowed_in": "Raman", "gruneisen_parameter": 0.36, "slope_cm-1_per_GPa": 6.4, "kinetic_energy_and_motion": "O 57%, P 43%; stretches P–O antisymmetrically"}, {"frequency_cm-1": 1075, "symmetry": "A2", "allowed_in": "Raman", "gruneisen_parameter": 0.19, "slope_cm-1_per_GPa": 3.4, "kinetic_energy_and_motion": "O 58%, P 41%; stretches P–O antisymmetrically"}, {"frequency_cm-1": 1090, "symmetry": "B1", "allowed_in": "Raman and infrared", "gruneisen_parameter": 0.23, "slope_cm-1_per_GPa": 4.3, "kinetic_energy_and_motion": "O 58%, P 42%; stretches P–O antisymmetrically"}, {"frequency_cm-1": 1147, "symmetry": "B2", "allowed_in": "Raman and infrared", "gruneisen_parameter": 0.3, "slope_cm-1_per_GPa": 5.8, "kinetic_energy_and_motion": "O 57%, P 43%; stretches P–O antisymmetrically"}], "bulk_modulus_GPa": 58, "percent_change_of_axes_for_1_percent_of_volume": {"a": 0.32, "b": 0.33, "c": 0.36}}, "structure": {"cell": {"a": 10.007, "b": 4.96, "c": 6.652}, "sites": [["Li", "4a", 0.1546, 0.1848, 0], ["Zn", "4a", 0.1551, 0.1851, 0.5004], ["P", "4a", 0.0935, 0.6833, 0.7502], ["O", "4a", 0.0559, 0.2433, 0.2519], ["O", "4a", 0.1143, 0.3749, 0.7492], ["O", "4a", 0.1594, 0.7988, 0.5588], ["O", "4a", 0.1603, 0.8003, 0.94]], "relaxed_in": "r²SCAN", "starting_structure": "a calculated one from the Materials Project"}, "ground_state": {"method": "r²SCAN", "program": "dft", "energy_above_hull_meV_per_atom": 0, "magnetic_order": "none"}, "notes_on_the_results": {"notes": ["A separate calculation of its harmonic spectrum, by frozen waves, found no imaginary mode at its own wavevectors."]}, "run_times": {"this_property": ["r²SCAN relaxation in a fixed cell, 6 runs (28 atoms, 120 k-points): from 18 s (1 step) to 35 s (5 steps) on 16 vCPUs (AMD EPYC), summing to 2.6 min.", "r²SCAN DFPT Γ-point phonons with their ground state, 3 runs (28 atoms, 36 k-points): 88 s to 2.5 min each on 16 vCPUs, summing to 5.9 min.", "Together these used 2.3 vCPU-hours."]}}